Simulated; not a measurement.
{"subject": "Segregation of C as an interstitial to the Σ5 (310)[001] symmetric tilt boundary of CoSi2 (fluorite)", "series": ["Guests as interstitials at the Σ5 (310)[001] symmetric tilt boundary of CoSi2 (fluorite), in which the guest changes", "C as an interstitial at the grain boundaries of CoSi2 (fluorite), in which the boundary changes"], "method": "Plane-wave PAW r²SCAN, at a cutoff of 510 eV, with no spin–orbit coupling, zero-point energy or entropy. The periodic cell has 174 sites and one guest for every 0.89 nm² of the boundary, 8.4 Å from its images. Its size is fixed, and its second boundary, whose atoms are held, is 12.4 Å away. The learned potential PET-MAD proposed forms at the boundary from 66 starts. r²SCAN relaxed 6 of those forms, mostly the likeliest to be lowest. The perfect crystal, in a cell of 96 sites, was searched likewise. The potential also started the guest on the host's sites, with that atom pushed into a hole or onto the face, and in further holes. Forms that DFT found lower from those are included. Throughout, the perfect crystal included, the guest is an added atom. It may prefer another sort of site, which isn't compared here. A guest beside a vacancy wasn't tried, and a large one may lie lower there. Relaxations ran to 0.015 eV/Å, looser than the program's default, on 4 k-points with a Gaussian smearing of 0.25 eV. Each energy is a single point on 26 k-points, at a smearing of 0.15 eV, with a search for lower electronic states, extrapolated to no smearing. In those the program solves a few k-points and interpolates to the rest, which isn't its default, and the search's trials take a coarser mesh. The other cells' meshes are about as dense. The other methods are such single points on r²SCAN's lowest structures, scaled to their own volume of CoSi2: PBEsol (390 eV, lengths × 0.9993) and RPBE (390 eV, lengths × 1.0144). Neighbours are an element's atoms up to 1.25 times as far as its nearest. A segregation energy is a form's energy less that of the guest's lowest form in the perfect crystal, so a negative one means that the boundary binds it. Whether the guest would dissolve or precipitate isn't tested.", "known_errors": "In our tests on 6 cases in conducting compounds, twice the area moved the lowest segregation energy by 0.03 eV on average (3% of the mean size, and at most 0.05 eV), and the change in the work of separation by 0.02 eV on average (2% of the mean size, and at most 0.03 eV). Harder searches on other potentials found a form over 0.05 eV lower, in the bulk or at the boundary, in 1 of 20 random cases, and on the faces in 1 of 20. The wider cells were of NiAl, RuAl and TiN, the searches were in those, ZrN and TaN, and neither had a silicide or an antisite. An added guest in a conducting compound has many forms. ", "lab_check": "Too few measurements could be compared to pass or fail our segregation energies in conducting compounds. Against the only one, a loosely measured free energy in NiAl, r²SCAN bound the guest too strongly, by 438% of the measured size.", "clean_boundary": {"method": "r²SCAN", "crystal": "fluorite", "sigma": 5, "disorientation_deg": 36.87, "energy_J_m2": 1.29, "excess_volume_A": 0.22, "work_of_separation_J_m2": 3.41, "roomiest_hole_radius_A": 2.49, "roomiest_hole_radius_in_the_bulk_A": 2.3, "repeat_in_coincidence_cells": 2, "found_by": "A search of 6,984 trials on interatomic potentials, ranked by the learned PET-MAD, varied the grains' slide, the boundary's number of atoms and its repeat, at the crystal's composition. r²SCAN relaxed the lowest candidates, and this is the lowest of those that ended soundly, or the simplest that ties with it. Another form lies within 3% of its energy."}, "in_the_perfect_crystal": [{"form": "on a site of Co, whose atom it has pushed into a hole", "r²SCAN": {"site_without_the_guest": {"neighbours": "8 Si at a mean 2.30 Å", "Voronoi_volume_A3": 10.6}, "guest_to_the_pushed_atom_A": 4.67, "guest_to_neighbours_A": {"Si": [2.11, 2.12, 2.13, 2.13, 2.23, 2.56, 2.57, 2.62]}, "guest_Voronoi_volume_A3": 10.4, "largest_move_of_the_host_but_for_the_pushed_atom_A": 0.26, "guest_Bader_charge_e": -2.26}}, {"form": "interstitial", "r²SCAN": {"nearest_site_of_the_clean_cell_A": 1.33, "guest_to_neighbours_A": {"Si": [1.74, 1.74], "Co": [1.81, 1.82]}, "guest_Voronoi_volume_A3": 10.2, "largest_move_of_the_host_A": 0.41, "guest_Bader_charge_e": -2.05, "above_the_lowest_eV": 0.9}}], "at_the_boundary": [{"form": "interstitial, on the plane", "such_places_per_nm2": 1.12, "r²SCAN": {"nearest_site_of_the_clean_cell_A": 1.86, "guest_to_neighbours_A": {"Si": [1.89, 1.98, 2.01, 2.3], "Co": [2.1, 2.16]}, "guest_Voronoi_volume_A3": 10.4, "largest_move_of_the_host_A": 0.52, "guest_Bader_charge_e": -2.22}}, {"form": "interstitial, on the plane", "such_places_per_nm2": 1.12, "r²SCAN": {"nearest_site_of_the_clean_cell_A": 1.8, "guest_to_neighbours_A": {"Si": [1.96, 1.97, 1.97, 2.0, 2.01], "Co": [2.14]}, "guest_Voronoi_volume_A3": 9.3, "largest_move_of_the_host_A": 0.19, "guest_Bader_charge_e": -2.86, "segregation_energy_eV": -1.29}}, {"form": "near a site of Si, whose atom it has pushed into a hole, 1.8 Å from the plane", "such_places_per_nm2": 1.12, "r²SCAN": {"site_without_the_guest": {"neighbours": "1 Co at a mean 2.18 Å and 6 Si at a mean 2.53 Å", "Voronoi_volume_A3": 15.0}, "guest_to_the_pushed_atom_A": 1.85, "guest_off_that_site_A": 0.92, "guest_to_neighbours_A": {"Si": [1.85, 1.97, 2.0, 2.02, 2.04]}, "guest_Voronoi_volume_A3": 10.6, "largest_move_of_the_host_but_for_the_pushed_atom_A": 0.33, "guest_Bader_charge_e": -2.86, "segregation_energy_eV": -1.13}}, {"form": "interstitial, 0.8 Å from the plane", "such_places_per_nm2": 1.12, "r²SCAN": {"nearest_site_of_the_clean_cell_A": 1.59, "guest_to_neighbours_A": {"Si": [1.88, 1.91, 1.95, 2.17], "Co": [1.98, 2.13]}, "guest_Voronoi_volume_A3": 9.1, "largest_move_of_the_host_A": 0.39, "guest_Bader_charge_e": -2.45, "segregation_energy_eV": -1.02}}, {"form": "interstitial, 1.2 Å from the plane", "such_places_per_nm2": 1.12, "r²SCAN": {"nearest_site_of_the_clean_cell_A": 1.42, "guest_to_neighbours_A": {"Si": [1.85, 2.0], "Co": [1.88, 1.9, 1.98]}, "guest_Voronoi_volume_A3": 8.8, "largest_move_of_the_host_A": 0.45, "guest_Bader_charge_e": -1.86, "segregation_energy_eV": -1.02}}, {"form": "near a site of Co, whose atom it has pushed into a hole, on the plane", "such_places_per_nm2": 1.12, "r²SCAN": {"site_without_the_guest": {"neighbours": "6 Si at a mean 2.31 Å and 3 Co at a mean 2.86 Å", "Voronoi_volume_A3": 12.8}, "guest_to_the_pushed_atom_A": 2.04, "guest_off_that_site_A": 0.77, "guest_to_neighbours_A": {"Si": [1.93, 1.94, 1.98, 1.98], "Co": [2.04]}, "guest_Voronoi_volume_A3": 10.4, "largest_move_of_the_host_but_for_the_pushed_atom_A": 0.17, "guest_Bader_charge_e": -2.58, "segregation_energy_eV": -0.59}}], "cohesion": {"method": "The cell is parted at a weak cut, though not the weakest, by 13 Å of vacuum, with a dipole correction, and relaxed. The change in the work of separation is the guest's energy on the faces less that in its lowest form at the boundary (Rice and Wang's measure), so a positive one strengthens it and a negative one embrittles it. This is ideal brittle parting, with no plasticity, and it matters only as far as the guest gathers there. r²SCAN relaxed 5 of the potential's forms on the faces.", "lab_check": "Too few measurements could be compared to pass or fail our changes to cohesion in conducting compounds. r²SCAN had the right sign for 0 of 2 guests that mechanical tests find to strengthen NiAl's boundaries, or for 2 of 2 with the guest left where the cut finds it. No other compound was checked.", "doubts": ["Some of these results are doubtful; see the notes after them."], "with_the_guest_in_its_lowest_form_on_or_just_under_either_face": {"form": "added, 0.5 Å beneath the outermost plane of a face that ends in Si, though open to the vacuum", "r²SCAN": {"guest_to_neighbours_A": {"Si": [1.83, 1.86, 1.9], "Co": [2.24, 2.4]}, "largest_move_of_the_host_A": 0.78, "guest_Bader_charge_e": -2.34, "change_in_work_function_eV": 0.03, "segregation_energy_eV": -1.97}, "at_this_coverage": {"r²SCAN": {"J_m2": -0.11, "percent_of_the_clean_work": -3.3}}, "on_another_form": "In PBEsol the change is that of another of r²SCAN's forms there, which lies lower in that method."}, "with_the_guest_left_where_that_cut_finds_it": {"form": "added, 0.8 Å beneath the outermost plane of a face that ends in Si, though open to the vacuum", "r²SCAN": {"guest_to_neighbours_A": {"Co": [1.89, 1.98], "Si": [1.92, 1.95, 2.07]}, "largest_move_of_the_host_A": 0.19, "guest_Bader_charge_e": -2.08, "change_in_work_function_eV": 0.09, "segregation_energy_eV": -1.78}, "at_this_coverage": {"r²SCAN": {"J_m2": -0.08, "percent_of_the_clean_work": -2.4}}}, "notes_on_the_results": {"doubts": ["A form that counts on the faces moves three or more of the host's atoms by over 0.6 Å in this narrow cell, so its energy may depend on the coverage. ", "In r²SCAN and RPBE, on the faces, the cell without the guest is magnetic, which may be an artefact.", "So its faces are metastable, and the value of a guest that disturbs them is unsure by up to about 0.6 eV."]}}, "structure": {"about": "The lowest form at the boundary, relaxed in r²SCAN, in Å, from the guest outwards. The boundary is normal to z.", "cell": [[10.631, 0.0, 0.0], [0.0, 8.405, 0.0], [0.0, 0.0, 24.816]], "atoms": "C 0.00 0.00 0.00; Si 1.87 0.28 0.06; Si -0.24 -0.63 -1.86; Si -1.50 0.73 1.12; Co 1.01 -1.84 0.12; Co -1.50 1.22 -0.98; Si -0.10 -1.09 2.03; Si 0.08 2.76 -0.17; Si 2.44 -0.75 -2.06; Si -0.19 1.64 2.90; Si 2.46 -0.88 2.09; Si -0.19 1.86 -2.83; Si -2.88 -0.57 -1.81; Si -0.22 -3.29 -1.25; Si -2.95 -0.95 1.99; Si -0.29 -3.54 1.23; Co 1.06 0.08 -3.61; Co 1.07 -0.13 3.72; Co 1.21 3.18 1.85; Co -1.52 -2.26 -2.76; Co 3.55 1.03 -1.21; Co 3.53 1.07 1.27; Si 2.66 2.94 -0.09; Si -3.43 2.25 -0.09; Si 2.39 -3.19 -1.19; Co -1.54 -2.59 2.87; Co 1.24 3.46 -1.98; Si 2.38 1.62 3.07; Si 2.42 1.81 -2.97; Co -1.87 3.84 -0.17; Si 2.36 -3.36 1.24; Si -2.81 1.86 -2.79; Si -3.00 -3.00 -1.23; Si -2.96 1.67 2.99; Co -4.32 -1.56 0.09; Si -2.98 -3.29 1.26; Si -0.23 -1.55 -4.54; Si -0.23 -1.80 4.60; Co 3.79 -2.41 -2.75; Si -5.28 0.52 0.07; Co 3.76 -2.60 2.78; Si 2.46 -1.55 -4.51; Co -1.53 2.45 4.54; Si -0.22 0.99 -5.33; Si -0.18 -4.03 -3.65; Si -0.23 0.74 5.40; Co -1.51 2.71 -4.49; Si 5.07 -0.71 -1.97; Si 2.45 -1.78 4.57; Si 5.03 -0.86 2.04; Co -4.19 0.17 -3.56; Si -2.86 -1.49 -4.46; Si -0.18 4.10 3.69; Co -4.22 -0.07 3.68; Co -4.12 3.27 1.98; Si -2.88 -1.75 4.56; Co 4.98 2.79 -0.07; Co -4.08 3.54 -1.96; Si 2.44 0.97 -5.33; Si 2.44 0.73 5.43; Si 2.47 -4.06 -3.71; Si 2.44 4.12 3.71; Si 5.06 1.67 2.89; Si 5.09 1.90 -2.72; Si -2.87 1.02 -5.30; Si -2.83 -4.01 -3.66; Si -2.88 0.75 5.41; Si 5.11 -3.33 -1.16; Si -2.89 4.13 3.73; Si 5.11 -3.52 1.21; Co 1.12 -3.21 -5.34; Co -1.55 -0.68 -6.18; Co 3.77 2.47 4.61; Co 3.81 2.67 -4.50; Co -1.55 -0.93 6.25; Co 1.13 -3.47 5.39; Si 5.11 -1.52 -4.46; Si -0.20 3.26 6.23; Si 5.08 -1.77 4.55; Si -0.22 3.53 -6.21; Co 3.79 -0.68 -6.16; Co 1.12 1.82 -7.01; Co 1.11 1.56 7.08; Co 3.77 -0.94 6.26; Si -0.22 -2.36 -7.03; Si 5.14 0.99 -5.30; Si 5.09 0.76 5.40; Co -4.17 -3.18 -5.31; Si 2.44 3.49 -6.16; Si 2.44 3.27 6.29; Si 5.15 -4.07 -3.66; Si 5.11 4.12 3.71; Si -0.20 -2.62 7.09; Si -2.89 3.27 6.21; Co -4.22 -3.43 5.39; Si -2.86 3.53 -6.18; Si 2.45 -2.36 -7.02; Si -0.22 0.17 -7.86; Si -0.19 -0.13 7.91; Si -2.86 -2.35 -7.00; Si 2.44 -2.63 7.11; Si -2.88 -2.62 7.08; Si 2.47 0.16 -7.86; Si 2.47 -0.09 7.96; Si -2.85 0.19 -7.84; Co -4.20 1.85 -7.04; Co -4.21 1.59 7.09; Si -2.89 -0.09 7.90; Si 5.10 3.30 6.27; Si 5.14 3.52 -6.15; Co 1.12 -1.50 -8.71; Si 5.12 -2.36 -6.98; Co -1.57 -4.03 -7.90; Co -1.56 4.08 7.88; Si -0.27 2.36 8.72; Co 1.13 -1.77 8.83; Si -0.20 2.69 -8.69; Si 5.11 -2.61 7.12; Si 5.10 0.16 -7.85; Si 2.45 2.65 -8.68; Si 2.38 2.44 8.76; Si 5.09 -0.09 7.94; Si -2.84 2.37 8.74; Co 3.78 -4.07 -7.79; Si -2.92 2.72 -8.74; Co -1.56 1.04 -9.55; Co -4.16 -1.50 -8.68; Co 3.77 4.10 7.99; Co -1.54 0.56 9.62; Co -4.15 -1.74 8.82; Si -0.18 -3.23 -9.53; Si -0.22 -3.47 9.51; Si 2.44 -3.25 -9.47; Co 3.78 0.96 -9.63; Si -0.12 -0.55 -10.39; Si 5.09 2.66 -8.69; Co 3.78 0.82 9.69; Si 5.14 2.45 8.78; Si -2.90 -3.22 -9.57; Si -2.84 -3.48 9.58; Si 2.41 -3.55 9.72; Si -0.18 -1.09 10.63; Si 2.50 -0.77 -10.38; Si 2.49 -0.90 10.44; Si -2.93 -0.57 -10.38; Co 0.92 3.23 10.43; Co 1.09 3.51 -10.38; Si -2.82 -1.11 10.64; Si 5.15 -3.21 -9.35; Si -0.14 1.36 11.17; Si -0.24 1.86 -11.20; Si 5.20 -3.50 9.56; Si 5.10 -0.78 -10.37; Si 2.40 1.88 -11.19; Si -2.91 1.38 11.16; Si 2.40 1.73 11.25; Si 5.12 -0.89 10.41; Si -1.48 -2.25 -11.39; Si -2.87 1.90 -11.20; Co -4.09 3.25 10.51; Co -1.46 -2.92 11.36; Co -4.34 3.59 -10.51; Co 3.93 -2.71 -11.13; Co 3.91 -2.65 11.20; Co 1.19 -0.03 -12.32; Si 5.18 1.69 -11.17; Co -1.56 2.93 12.03; Si 5.20 1.54 11.24; Si 2.12 -2.14 -12.34; Co -4.15 0.04 -12.28; Si 0.26 -4.07 -12.37; Co 2.50 3.98 12.30; Si -3.30 -3.91 12.40; Si -4.92 -2.07 -12.37; Si 4.84 3.83 12.28"}, "notes_on_the_results": {"doubts": ["In a form that counts in the perfect crystal, the pushed Co atom lies 4.7 Å from the guest. So they're nearly two separate defects, which in our tests of CoSi2 gained nothing by parting further."]}, "run_times": ["relaxations with the learned potential PET-MAD, which propose the guest's sites, 4 runs (96 to 174 atoms): 152 to 676 s each on 16 vCPUs (AMD EPYC, Intel Xeon).", "r²SCAN relaxation, 18 runs (96 to 175 atoms): 70 to 541 s each on 8 vCPUs (AMD EPYC, Intel Xeon).", "r²SCAN single point, with a search for lower electronic states, in the DFT code, 3 runs (96 to 97 atoms): 339 to 477 s each on 8 vCPUs (AMD EPYC).", "PBEsol stresses of the perfect crystal, for its lattice, in the DFT code (3 atoms): 6 s on 16 vCPUs (AMD EPYC).", "PBEsol single point, with a search for lower electronic states, in the DFT code, 2 runs (96 to 97 atoms): 151 to 176 s each on 8 vCPUs (AMD EPYC).", "RPBE stresses of the perfect crystal, for its lattice, in the DFT code (3 atoms): 6 s on 16 vCPUs (AMD EPYC).", "RPBE single point, with a search for lower electronic states, in the DFT code, 2 runs (96 to 97 atoms): 135 to 163 s each on 8 vCPUs (AMD EPYC).", "r²SCAN single point, with a search for lower electronic states, in the DFT code, 4 runs (174 to 175 atoms): 43 to 192 s each on one H200.", "r²SCAN single point, with a search for lower electronic states, in the DFT code, 6 runs (175 atoms): 848 to 1,149 s each on 16 vCPUs (AMD EPYC, Intel Xeon).", "PBEsol single point, with a search for lower electronic states, in the DFT code, 2 runs (175 atoms): 25 to 37 s each on one H200.", "PBEsol single point, with a search for lower electronic states, in the DFT code, 3 runs (174 to 175 atoms): 22 to 56 s each on one H100.", "RPBE single point, with a search for lower electronic states, in the DFT code, 2 runs (175 atoms): 30 to 72 s each on one H200.", "RPBE single point, with a search for lower electronic states, in the DFT code, 3 runs (174 to 175 atoms): 25 to 72 s each on one H100.", "r²SCAN relaxation, 6 runs (174 to 175 atoms): 28 to 68 s each on one H200.", "r²SCAN relaxation, 2 runs (174 to 175 atoms): 63 to 121 s each on one H100.", "r²SCAN single point, with a search for lower electronic states, in the DFT code, 2 runs (175 atoms): 115 to 151 s each on one H100."]}